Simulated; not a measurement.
{"formula": "Sr8IrAu2", "space_group": "C2/m", "property": "Mössbauer parameters", "of": {"nucleus": "193Ir"}, "method": {"name": "r²SCAN+rVV10", "program": "dft", "known_error": "These runs use's own PAW data, which differ from the ground state's."}, "notes": ["Spin–orbit coupling is left out, which can move the gradients at and beside Ir and Au. In our tests it moved some heavy elements' by next to nothing, and Bi's in Bi₂Se₃ by over half.", "Where the asymmetry is near 1, the signs and Vzz's axis say little."], "values": {"sites": {"Ir": {"isomer_shift_mm_per_s": 2.69, "quadrupole_splitting_mm_per_s": 0.68, "Vzz_1e21_V_per_m2": 3.98, "asymmetry": 0.84, "Vzz_axis": "at 23° to its shortest bond (to Sr)"}}}, "structure": {"cell": {"a": 14.3, "b": 8.743, "c": 7.436, "beta": 91.19}, "sites": [["Sr", "4i", 0.1207, 0, 0.3189], ["Sr", "4i", 0.3716, 0, 0.659], ["Sr", "8j", 0.1181, 0.2401, 0.8398], ["Ir", "2a", 0, 0, 0], ["Au", "4i", 0.2566, 0, 0.9989]], "relaxed_in": "r²SCAN+rVV10", "starting_structure": "a calculated one from the Alexandria database"}, "ground_state": {"method": "r²SCAN+rVV10", "program": "dft", "energy_above_hull_meV_per_atom": 68, "magnetic_order": "none", "kind_of_order_is_decided_in_this_method": false}, "notes_on_the_results": {"notes": ["The parameters are for atoms at rest. Velocities are for the γ ray of 73 keV. The splitting has the sign of eQVzz, for the ground level's tabulated quadrupole moment Q of +751 mb (Stone, IAEA, INDC(NDS)-0833, 2021).", "By Löwdin's projections in the DFT code, Ir's d orbitals hold 8.37 electrons, and dxy + dx²−y² − (dxz + dyz)/2 − dz² is −0.01, with z along the axis of Vzz. These counts move charge from anions to cations, so they compare only between sites with like neighbours, and to about 0.03 electron. A positive imbalance makes Vzz more positive, but uneven p orbitals, which aren't counted, often outweigh it.", "The isomer shift is against Ir metal, from the density at the nucleus by a straight line that is fitted to the measured shifts of 7 sites. So few sites make the known error itself unsure, and five of them are complex ions, which we calculated in salts of our own choice."]}, "run_times": {"this_property": ["r²SCAN+rVV10 single point with electric field gradients (11 atoms, 448 k-points): 2.8 min on 4 vCPUs (Intel Xeon).", "r²SCAN+rVV10 single point with electric field gradients on a coarser k-mesh as a check (11 atoms, 192 k-points): 41 s on 4 vCPUs (Intel Xeon).", "r²SCAN+rVV10 single point (11 atoms, 192 k-points): 32 s on 16 vCPUs (AMD EPYC).", "Together these used 22 vCPU-minutes."]}}